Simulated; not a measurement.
{"title": "A matched pair for the selective deposition of HfO₂: HfCp(NMe₂)₃, with tBuCOOH as the inhibitor, on Cu(111) and on SiO₂", "precursor": "HfCp(NMe₂)₃ [(cyclopentadienyl)tris(dimethylamido)hafnium]", "inhibitor": "tBuCOOH [pivalic acid]", "co-reactant": "H₂O [water]", "series": ["Selective deposition: HfCp(NMe₂)₃ [(cyclopentadienyl)tris(dimethylamido)hafnium], after each inhibitor, on two surfaces. The first is bare Cu(111), and the second is amorphous SiO₂ with 4.1 OH per nm²"], "method": "Plane-wave PAW DFT, on periodic slabs. Learned potentials quenched any glass and proposed the poses and paths, and r²SCAN+rVV10 refined the lowest, so it gives the structures, bond lengths and charges. The other functionals' energies are single points on those structures, with hybrids only where the slab has a gap. A lower pose or path may exist, and only a few sorts of first reaction were searched. On a layer those were up to three sorts at what is left of the surface, and one attack on the inhibitor.", "known_errors": "Such calculations failed our test of whether they predict a measured selectivity. A kinetic rule, which we fixed beforehand, turned their energies into a call of growth on one surface, on the other, or with no selectivity. It was right for 22 of 50 published cases (44%), where always saying “no selectivity” is right for 25. Of the 25 selective cases it got 6 and had 3 backwards, and it called 9 of the other 25 selective. Where all the functionals agreed it was right for 19 of 38. On 24 further cases it got 11, as does that same guess. This tests the slabs, the energies and that rule together, and says nothing of any one energy's accuracy. The simpler comparisons of rates that are given here weren't tested themselves, and neither they nor the methods' agreement should be read as a forecast of whether or where a film grows. Each surface is one small, ideal patch, which is taken to stay as it is. A rate is that of the most reactive site that was found, however scarce, so a face with few such sites can seem as reactive as one with many. Steps, grain boundaries, dirt, later reactions, the precursor's decomposition in the gas and the growth of nuclei are left out, so a ratio of first steps' rates isn't a film's selectivity. This method's transition states missed our check against measurements: r²SCAN+rVV10 put 18 of 19, mostly of small molecules on silicon and metals, lower against the gas than experiments do, and was off by 0.38 eV on average (76% of their mean size, or 3.7 decades in a rate at 250 °C), and rev-vdW-DF2 by 0.30 eV (59%). A second check judged r²SCAN+rVV10's mean errors by pass marks that we fixed beforehand. Its measurements are mostly of small molecules, and its desorptions mostly of weakly bound ones, near 200 K. The 55 free-energy barriers to desorption from metals were 22% off, mostly too high, which passes, but is no better than guessing one value for all (rev-vdW-DF2 was 30% off, mostly too low, and misses). Without Au and Ag r²SCAN+rVV10's error is 32%, which would miss. The 31 on bare oxides and graphite were 18% off, which passes (rev-vdW-DF2 was 29% off, and misses). The 20 prefactors of desorption were 1.5 decades off, mostly too high, which only just passes, but is no better than guessing one value for all. The 16 free-energy barriers to a first reaction on metals were 26% off, mostly too low, which misses (rev-vdW-DF2 was 26% off, mostly too low, and misses). The 14 free-energy barriers to a layer's decomposition on metals were 51% off, mostly too high, which misses, and is no better than guessing one value for all (rev-vdW-DF2 was 50% off, and misses). The worst was four times too high, in a perfect layer that left its fragments no free site, and 3 more layers gave no value. The 10 chances that a precursor reacts at a collision were 4.2 decades off, too high in 8, which misses, and is no better than guessing one value for all (rev-vdW-DF2 was 4.0 decades off, too high in 8, and misses). About half of those references are our estimates from the dose that saturates a face, whereas the calculation is for its best site. The 12 chances that H₂ or CH₄ reacts at a collision with a metal were 1.6 decades off, too high in 12, which passes (rev-vdW-DF2 was 1.0 decades off, too high in 10, and passes). The 43 full layers' densities were 27% off, which misses. On metals the outcome was right for 42 of 43 molecules that react on heating, and 18 of 27 that leave whole, which misses. Another 5 of its slowest cases hadn't ended. No rate was checked for a precursor of Mo, Ru or Hf, on a native oxide, or for any precursor on a layer. The SiO₂ slab isn't in its lowest form. The values here count from the slab as it was prepared, unless they say otherwise.", "definitions": "Energies are electronic ones, in eV, with no zero-point term. A binding energy, a top and a reaction energy count from the surface and the molecule apart, and are negative where they lie lower. A reaction's top is its highest saddle, or what stands in for one, and its products may lie higher still. Its barrier is that top above the whole molecule's bound state, as it's given. No barrier was searched between that state and the gas or a path's start, so the desorption barrier is taken as the binding's size. A reaction's values are those of the site where its path was followed, and its product may lie lower at another. A table of the fastest reaction's rates takes each method's own fastest at each temperature. But on a layer each reaction's way in from the gas was followed too, and gives the top where it's the harder step. A layer's loss counts from the intact layer, with any co-reactant apart. It's that of one of the better-held molecules, so a weaker one may go sooner, and the last ones later. A method that has no value for it is given r²SCAN+rVV10's in the fates. Those and the uptakes are a freshly dosed layer's, before any co-reactant. A star marks what is bound to the surface, and ·H a molecule or ligand that has taken up a hydrogen.", "rates": {"about": "Rates are by transition-state theory, from each named method's energies on r²SCAN+rVV10's structures, with a value for each temperature. The spread is the range of the methods' logarithms. rev-vdW-DF2 and optB88-vdW are close kin, so their agreement shows little. Gases are ideal, with their translation, rigid rotation, symmetry number and spin. Calculated vibrations are r²SCAN+rVV10's harmonic ones, of the whole molecule and of the surface's light atoms that it engages. A small imaginary one counts as real, and any under 50 cm⁻¹ is raised to that. Estimated vibrations come from a rule of ours, which turns a gas's rigid motions into soft vibrations and is fitted to calculated ones, so their prefactors are only typical ones. On 919 calculated states, most of them outside that fit, it misses the free energy's thermal part by 12% on average (about 13-fold in a rate at 280 °C), and by far more with bulky ligands, so it's shifted to match a like calculated state where there is one. For a bulky precursor that is bonded or reacting on an insulator's layer, that shift instead comes from fits of ours to how tightly its structure is held, made on about 4,000 calculated states. With each face left out in turn, they miss those states' thermal part by 5% on average (about threefold in a rate at 250 °C). They're less sure in the most crowded states, and at a top that is no saddle. On a conductor's layer the same fits are used, and are less sure, since they were made on insulators. They're corrected there by half of their mean miss on the clean face, for that precursor or else for others. Every site is taken to cover 0.2 nm², to match the calculated one, to ignore its neighbours and to trap each molecule that strikes it while it's empty. Desorption follows from that by detailed balance. “At once” marks a constant over kT/h, about 10¹³ s⁻¹, where this theory fails and no spread is given. A reaction's rate is how fast an unreacted site is converted for good, if that were its only reaction. A product can fall back until its by-product leaves, or until a further step uses it up, which is assumed to take a second. Only the time that a site spends unreacted is counted, so a rate can exceed that step's. A layer's group that leaves as a molecule counts as lost only once it's in the gas. An H atom that splits off an arriving molecule on a metal is assumed not to return. The rate includes the wait for a molecule, so it can't exceed the collisions, and methods that all reach that limit may still differ on the barrier. Tunnelling, other conformers and a weakly bound molecule's free gliding are left out, so the spread isn't the whole error. These are single steps on an ideal face, and not rates of growth.", "celsius": [150, 250, 350], "pressures_Pa": {"precursor": 10, "inhibitor": 100, "co-reactant": 100}}, "surfaces": {"Cu(111)": {"is": "bare Cu(111)", "work_function_eV": {"r²SCAN+rVV10": 4.93}}, "SiO₂": {"is": "amorphous SiO₂ with 4.1 OH per nm²", "note": "This is one patch of 1.5 nm² of one glass, whose sites differ from each other and from other patches'. It has strained small rings, and hollows about 5 Å deep.", "slab's_band_edges_from_the_vacuum_eV": {"r²SCAN+rVV10": {"highest_filled": -8.15, "lowest_empty": -1.93}, "HSE06-D3(BJ)": {"highest_filled": -9.09, "lowest_empty": -1.75}}}}, "precursor_on_the_clean_surfaces": {"Cu(111)": {"cell": "0.88 nm², 64 atoms before the gas, 4×4 k-points and 510 eV", "doubts": ["Some of these results are doubtful; see the notes after them."], "whole_molecule": {"held_by": "3 bonds between its N and the face's Cu and 3 bonds between its Hf and the face's Cu", "shortest_distances_Å": {"its N to the face's Cu": 2.24, "its Hf to the face's Cu": 3.09}, "its_most_stretched_bond": "Hf–N, by 4%", "bader_charge_of_the_bound_molecule_e": 0.0, "binding_energy_eV": {"r²SCAN+rVV10": -1.37, "rev-vdW-DF2": -0.8, "optB88-vdW": -1.01, "spread": "0.57 eV (42%)"}, "vibrations": "calculated", "desorption": {"log10_prefactor_per_second_at_250_C": 21.4, "log10_rate_constant_per_second": {"r²SCAN+rVV10": [5.9, 8.9, 10.8], "rev-vdW-DF2": [12.6, "at once", "at once"], "optB88-vdW": [10.1, 12.3, "at once"], "spread": [6.7, null, null]}}}, "fastest_reaction_by_r²SCAN+rVV10_at_250_C": {"equation": "HfCp(NMe₂)₃ → C₁₁H₂₂HfN₃* + H*, by C–H scission", "doubts": ["Some of these results are doubtful; see the notes after them."], "sort": "scission of one of its C–H bonds", "lengths_at_its_top_Å": {"C–H, parting": 1.83}, "bader_charge_of_the_gas's_atoms_at_its_end_e": 0.03, "barrier_eV": {"r²SCAN+rVV10": 0.72, "rev-vdW-DF2": 0.46, "optB88-vdW": 0.47, "spread": "0.26 eV (36%)"}, "reaction_energy_eV": {"r²SCAN+rVV10": -0.87, "rev-vdW-DF2": -0.5, "optB88-vdW": -0.7, "spread": "0.37 eV (43%)"}, "vibrations": "calculated", "log10_prefactor_per_second_at_250_C": 15.0, "notes_on_the_results": {"doubts": ["By r²SCAN+rVV10 at 250 °C its H could return within a second, so its rate holds only if that H is carried off."]}}, "log10_rate_of_the_fastest_reaction_per_site_per_second": {"r²SCAN+rVV10": [4.1, 3.9, 3.3], "rev-vdW-DF2": [2.5, 1.6, 0.9], "optB88-vdW": [4.0, 3.3, 2.5], "spread": [1.6, 2.3, 2.4]}, "other_reactions": [{"equation": "HfCp(NMe₂)₃ → Hf(C₅H₅)(NMe₂)₂* + NMe₂*", "doubts": ["Some of these results are doubtful; see the notes after them."], "r²SCAN+rVV10": {"reaction_energy_eV": -1.3}, "notes_on_the_results": {"doubts": ["At 250 °C its product mostly falls back.", "On its path the molecule comes near its periodic image, so the values include that contact."]}}, {"equation": "HfCp(NMe₂)₃ → Hf(NMe₂)₃* + C₅H₅*", "doubts": ["Some of these results are doubtful; see the notes after them."], "r²SCAN+rVV10": {"reaction_energy_eV": -1.75}, "notes_on_the_results": {"doubts": ["Another proposed path, which might be lower, came to nothing in DFT.", "On its path the molecule comes near its periodic image, so the values include that contact.", "Its reaction energy is that of a lower form of the product, to which no way was calculated."]}}], "notes_on_the_results": {"doubts": ["The bound molecule comes within 2.3 Å of its periodic image, so its energy includes that contact."]}}, "SiO₂": {"cell": "1.45 nm², 101 atoms before the gas, 1×1 k-points and 540 eV", "doubts": ["Some of these results are doubtful; see the notes after them."], "whole_molecule": {"held_by": "1 hydrogen bond between its N and the face's H", "shortest_distances_Å": {"its N to the face's H": 1.6}, "its_most_stretched_bond": "Hf–N, by 5%", "bader_charge_of_the_bound_molecule_e": 0.15, "binding_energy_eV": {"r²SCAN+rVV10": -1.3, "rev-vdW-DF2": -1.15, "optB88-vdW": -1.51, "HSE06-D3(BJ)": -1.37, "ωB97M-V": -1.32, "spread": "0.36 eV (28%)"}, "vibrations": "calculated", "desorption": {"log10_prefactor_per_second_at_250_C": 20.6, "log10_rate_constant_per_second": {"r²SCAN+rVV10": [6.2, 9.0, 10.9], "rev-vdW-DF2": [8.0, 10.4, 12.0], "optB88-vdW": [3.7, 6.9, 9.1], "HSE06-D3(BJ)": [5.4, 8.3, 10.3], "ωB97M-V": [6.0, 8.8, 10.7], "spread": [4.3, 3.5, 2.9]}}}, "fastest_reaction_by_r²SCAN+rVV10_at_250_C": {"equation": "O–H* + HfCp(NMe₂)₃ → O–Hf(C₅H₅)(NMe₂)₂* + HNMe₂", "sort": "exchange of its NMe₂ with the face's O–H", "lengths_at_its_top_Å": {"O–H, parting": 1.85, "H–N, forming": 1.02, "Hf–O, forming": 2.92}, "barrier_eV": "Its top lies below the bound state that is given.", "reaction_energy_with_the_by_product_in_the_gas_eV": {"r²SCAN+rVV10": -1.74, "rev-vdW-DF2": -1.66, "optB88-vdW": -1.95, "HSE06-D3(BJ)": -1.9, "ωB97M-V": -1.85, "spread": "0.29 eV (17%)"}, "desorption_barrier_of_the_by_product_eV": {"r²SCAN+rVV10": 0.58, "rev-vdW-DF2": 0.46, "optB88-vdW": 0.57, "HSE06-D3(BJ)": 0.44, "ωB97M-V": 0.62, "spread": "0.18 eV (31%)"}, "vibrations": "calculated"}, "log10_rate_of_the_fastest_reaction_per_site_per_second": {"r²SCAN+rVV10": [4.1, 4.1, 4.0], "rev-vdW-DF2": [4.1, 4.1, 4.0], "optB88-vdW": [4.1, 4.1, 4.0], "HSE06-D3(BJ)": [4.1, 4.1, 4.0], "ωB97M-V": [4.1, 4.1, 4.0], "spread": [0.0, 0.0, 0.0]}, "other_reactions": [{"equation": "O–H* + HfCp(NMe₂)₃ → O–Hf(NMe₂)₃* + CpH", "doubts": ["Some of these results are doubtful; see the notes after them."], "r²SCAN+rVV10": {"reaction_energy_with_the_by_product_in_the_gas_eV": -0.67}, "notes_on_the_results": {"doubts": ["Another proposed path, which might be lower, came to nothing in DFT."]}}], "notes_on_the_results": {"doubts": ["One of its paths starts from a minimum at about -1.8 eV in r²SCAN+rVV10, which lies below the bound molecule but wasn't counted as whole. A molecule that settles there is held more firmly, and may face higher barriers, than is given."]}}}, "inhibitor_on_the_clean_surfaces": {"Cu(111)": {"cell": "0.88 nm², 64 atoms before the gas, 4×4 k-points and 540 eV", "whole_molecule": {"held_by": "1 bond between its O and the face's Cu", "shortest_distances_Å": {"its O to the face's Cu": 2.08}, "bader_charge_of_the_bound_molecule_e": -0.04, "binding_energy_eV": {"r²SCAN+rVV10": -0.83, "rev-vdW-DF2": -0.59, "optB88-vdW": -0.7, "spread": "0.24 eV (29%)"}, "vibrations": "calculated", "desorption": {"log10_prefactor_per_second_at_250_C": 16.8, "log10_rate_constant_per_second": {"r²SCAN+rVV10": [7.9, 9.6, 10.8], "rev-vdW-DF2": [10.8, 12.0, 12.7], "optB88-vdW": [9.5, 10.9, 11.8], "spread": [2.9, 2.4, 1.9]}}}, "fastest_reaction_by_r²SCAN+rVV10_at_250_C": {"equation": "tBuCOOH → O₂CtBu* + H*, by O–H scission", "doubts": ["Some of these results are doubtful; see the notes after them."], "sort": "scission of its O–H bond", "lengths_at_its_top_Å": {"O–H, parting": 1.44}, "bader_charge_of_the_gas's_atoms_at_its_end_e": -0.95, "barrier_eV": {"r²SCAN+rVV10": 0.65, "rev-vdW-DF2": 0.72, "optB88-vdW": 0.75, "spread": "0.10 eV (15%)"}, "top_eV": {"r²SCAN+rVV10": -0.18, "rev-vdW-DF2": 0.13, "optB88-vdW": 0.05, "spread": "0.31 eV (172%)"}, "reaction_energy_eV": {"r²SCAN+rVV10": -1.3, "rev-vdW-DF2": -0.85, "optB88-vdW": -0.96, "spread": "0.45 eV (35%)"}, "vibrations": "calculated", "log10_prefactor_per_second_at_250_C": 12.8, "notes_on_the_results": {"doubts": ["By r²SCAN+rVV10 at 250 °C its H could return within a second, so its rate holds only if that H is carried off."]}}, "log10_rate_of_the_fastest_reaction_per_site_per_second": {"r²SCAN+rVV10": [4.8, 4.1, 3.7], "rev-vdW-DF2": [1.1, 1.1, 1.1], "optB88-vdW": [2.0, 1.8, 1.7], "spread": [3.7, 3.0, 2.6]}, "other_reactions": [{"equation": "tBuCOOH → C₅H₉O₂* + H*, by C–H scission", "doubts": ["Some of these results are doubtful; see the notes after them."], "r²SCAN+rVV10": {"reaction_energy_eV": -0.01}, "notes_on_the_results": {"doubts": ["Its reaction energy is that of a lower form of the product, to which no way was calculated."]}}]}, "SiO₂": {"cell": "1.45 nm², 101 atoms before the gas, 1×1 k-points and 540 eV", "whole_molecule": {"held_by": "2 hydrogen bonds between its O and the face's H and 1 hydrogen bond between its H and the face's O", "shortest_distances_Å": {"its O to the face's H": 1.74, "its H to the face's O": 1.83}, "bader_charge_of_the_bound_molecule_e": 0.04, "binding_energy_eV": {"r²SCAN+rVV10": -1.32, "rev-vdW-DF2": -1.24, "optB88-vdW": -1.47, "HSE06-D3(BJ)": -1.36, "ωB97M-V": -1.3, "spread": "0.23 eV (17%)"}, "vibrations": "calculated", "desorption": {"log10_prefactor_per_second_at_250_C": 18.7, "log10_rate_constant_per_second": {"r²SCAN+rVV10": [4.1, 6.9, 8.8], "rev-vdW-DF2": [5.1, 7.7, 9.5], "optB88-vdW": [2.3, 5.4, 7.6], "HSE06-D3(BJ)": [3.6, 6.5, 8.5], "ωB97M-V": [4.4, 7.1, 8.9], "spread": [2.8, 2.3, 1.9]}}}, "fastest_reaction_by_r²SCAN+rVV10_at_250_C": {"equation": "OH* + tBuCOOH → O₂CtBu* + H₂O", "doubts": ["Some of these results are doubtful; see the notes after them."], "sort": "condensation of its O–H with the face's O–H group", "lengths_at_its_top_Å": {"O–H, parting": 1.03, "Si–O, parting": 1.71, "H–O, forming": 1.47, "Si–O, forming": 1.99}, "barrier_eV": {"r²SCAN+rVV10": 1.21, "rev-vdW-DF2": 1.19, "optB88-vdW": 1.25, "HSE06-D3(BJ)": 1.27, "ωB97M-V": 1.22, "spread": "0.08 eV (7%)"}, "top_eV": {"r²SCAN+rVV10": -0.11, "rev-vdW-DF2": -0.04, "optB88-vdW": -0.22, "HSE06-D3(BJ)": -0.1, "ωB97M-V": -0.08, "spread": "0.18 eV (164%)"}, "reaction_energy_with_the_by_product_in_the_gas_eV": {"r²SCAN+rVV10": -0.14, "rev-vdW-DF2": -0.07, "optB88-vdW": -0.25, "HSE06-D3(BJ)": -0.16, "ωB97M-V": -0.2, "spread": "0.18 eV (129%)"}, "the_same_with_the_product_settled_to_a_lower_form_which_the_rates_do_not_use_eV": {"r²SCAN+rVV10": -0.32, "rev-vdW-DF2": -0.26, "optB88-vdW": -0.41, "HSE06-D3(BJ)": -0.36, "ωB97M-V": -0.37, "spread": "0.15 eV (47%)"}, "desorption_barrier_of_the_by_product_eV": {"r²SCAN+rVV10": 0.33, "rev-vdW-DF2": 0.28, "optB88-vdW": 0.33, "HSE06-D3(BJ)": 0.28, "ωB97M-V": 0.3, "spread": "0.05 eV (15%)"}, "vibrations": "calculated", "log10_prefactor_per_second_at_250_C": 12.5, "notes_on_the_results": {"doubts": ["One of its bonds parts where no saddle was located, so its saddle is that of another stage."]}}, "log10_rate_of_the_fastest_reaction_per_site_per_second": {"r²SCAN+rVV10": [-1.7, -0.6, -0.6], "rev-vdW-DF2": [-1.7, -1.2, -1.2], "optB88-vdW": [-2.2, 0.3, 0.3], "HSE06-D3(BJ)": [-2.3, -0.7, -0.7], "ωB97M-V": [-1.8, -0.8, -0.8], "spread": [0.6, 1.5, 1.5]}, "other_reactions": [{"equation": "tBuCOOH → O₂CtBu* + H*, by O–H scission, opening one of the face's Si–O bonds", "doubts": ["Some of these results are doubtful; see the notes after them."], "r²SCAN+rVV10": {"reaction_energy_eV": -0.81}, "notes_on_the_results": {"doubts": ["At 250 °C its product mostly falls back.", "Its reaction energy is that of a lower form of the product, to which no way was calculated."]}}]}}, "inhibitor_layers": {"Cu(111)": {"form": "a layer of C₅H₉O₂ from tBuCOOH, held by O–Cu bonds (tBuCOOH → C₅H₉O₂* + ½ H₂)", "molecules_in_the_cell": 5, "molecules_per_nm2": 3.4, "height_Å": 5.7, "bonds_to_the_face": {"O–Cu": {"for_each_molecule": 2.0, "mean_Å": 1.98}}, "share_of_the_face_hidden_from_above": 0.88, "widest_opening_from_above_Å": 1.9, "widest_opening_with_one_missing_Å": 3.7, "energy_of_adding_the_first_eV": {"r²SCAN+rVV10": -0.93, "rev-vdW-DF2": -0.63, "optB88-vdW": -0.78, "spread": "0.30 eV (32%)"}, "loss_by_heat": {"equation": "C₅H₉O₂* → C₅H₉O* + O*", "doubts": ["An acid's layer on a metal may also decompose by C–H scission, which wasn't searched, and so may go far sooner than this.", "Some of these results are doubtful; see the notes after them."], "top_eV": {"r²SCAN+rVV10": 1.76, "rev-vdW-DF2": 1.81, "optB88-vdW": 1.86, "spread": "0.10 eV (6%)"}, "reaction_energy_eV": {"r²SCAN+rVV10": 1.45, "rev-vdW-DF2": 1.62, "optB88-vdW": 1.66, "spread": "0.21 eV (14%)"}, "vibrations": "calculated and estimated", "log10_rate_of_crossing_its_top_per_molecule_per_second": {"r²SCAN+rVV10": [-7.3, -3.4, -0.7], "rev-vdW-DF2": [-7.8, -3.8, -1.1], "optB88-vdW": [-8.4, -4.3, -1.5], "spread": [1.1, 0.9, 0.8]}, "notes_on_the_results": {"doubts": ["By r²SCAN+rVV10 at 250 °C its product mostly falls back, so its rate of crossing is an upper limit on its decomposing by this path.", "In C₅H₉O₂* → C₅H₉O* + O* nothing was followed to the gas. Its products lie where the path ended, which may be far above their lowest places. So the molecule may decompose nearly as fast as it crosses that top."]}}, "loss_by_H₂O": {"equation": "C₅H₉O₂* + H₂O → tBuCOOH + OH*", "doubts": ["Some of these results are doubtful; see the notes after them."], "note": "In r²SCAN+rVV10 its top is crossed far faster than this, and the rate is set by the escape of what leaves.", "reaction_energy_with_the_by_product_adsorbed_eV": {"r²SCAN+rVV10": -0.39, "rev-vdW-DF2": -0.25, "optB88-vdW": -0.31, "spread": "0.14 eV (36%)"}, "vibrations": "calculated", "notes_on_the_results": {"doubts": ["A stretch of its way has no located saddle, and a higher one may lie there."]}}}, "SiO₂": {"form": "a layer of C₅H₉O₂ from tBuCOOH, held by O–Si bonds, in place of some of the face's OH (tBuCOOH + OH* → C₅H₉O₂* + H₂O)", "molecules_in_the_cell": 4, "molecules_per_nm2": 2.8, "height_Å": 3.9, "bonds_to_the_face": {"O–Si": {"for_each_molecule": 1.0, "mean_Å": 1.65}}, "hydrogen_bonds": {"the face's O–H to its O": {"for_each_molecule": 0.2, "mean_Å": 1.72}}, "share_of_the_face_hidden_from_above": 0.78, "widest_opening_from_above_Å": 2.5, "widest_opening_with_one_missing_Å": 5.6, "face's_protons_left_in_the_cell": {"O–H": 2}, "energy_of_adding_the_first_eV": {"r²SCAN+rVV10": -0.32, "rev-vdW-DF2": -0.27, "optB88-vdW": -0.41, "HSE06-D3(BJ)": -0.35, "ωB97M-V": -0.37, "spread": "0.14 eV (44%)"}, "loss_by_heat": {"equation": "C₅H₉O₂* + H* → tBuCOOH", "doubts": ["Some of these results are doubtful; see the notes after them."], "top_eV": {"r²SCAN+rVV10": 1.27, "rev-vdW-DF2": 1.01, "optB88-vdW": 1.04, "HSE06-D3(BJ)": 1.26, "ωB97M-V": 1.25, "spread": "0.26 eV (20%)"}, "reaction_energy_with_the_by_product_in_the_gas_eV": {"r²SCAN+rVV10": 1.79, "rev-vdW-DF2": 1.45, "optB88-vdW": 1.68, "HSE06-D3(BJ)": 1.74, "ωB97M-V": 1.8, "spread": "0.35 eV (20%)"}, "vibrations": "calculated", "log10_rate_per_molecule_per_second": {"r²SCAN+rVV10": [-2.2, 1.2, 3.2], "rev-vdW-DF2": [1.3, 3.7, 5.3], "optB88-vdW": [-0.8, 2.8, 4.9], "HSE06-D3(BJ)": [-1.8, 1.3, 3.3], "ωB97M-V": [-2.3, 1.2, 3.3], "spread": [3.6, 2.5, 2.1]}, "notes_on_the_results": {"doubts": ["The step C₅H₉O₂* + H* → tBuCOOH uses up a cell's 2 remaining acidic H, so by itself it can take at most 2 of its 4 molecules, and only thins the layer.", "The layer is crowded, in that its weakest molecule gains 0.4 eV less than a lone one in r²SCAN+rVV10. Any one molecule's loss can relieve that, so a fast loss may only thin the layer."]}}, "loss_by_H₂O": {"equation": "C₅H₉O₂* + H₂O → tBuCOOH + OH*", "doubts": ["Some of these results are doubtful; see the notes after them."], "vibrations": "calculated", "notes_on_the_results": {"doubts": ["One of its bonds parts where no saddle was located, so its saddle is that of another stage.", "The layer is crowded, in that its weakest molecule gains 0.4 eV less than a lone one in r²SCAN+rVV10. Any one molecule's loss can relieve that, so a fast loss may only thin the layer."]}}}}, "precursor_on_a_full_layer": {"Cu(111)": {"cell": "1.48 nm², with 188 atoms in the slab and its layer, 2×2 k-points and a cutoff of 540 eV", "not_searched": ["The clean face's reaction HfCp(NMe₂)₃ → Hf(NMe₂)₃* + C₅H₅* wasn't searched here."], "whole_molecule": {"held_by": "no bond or hydrogen bond, going by distances", "shortest_distances_Å": {"its H to an inhibitor's H": 2.21}, "height_of_its_Hf_above_the_undisturbed_layer's_highest_heavy_atom_Å": 3.9, "bader_charge_of_the_bound_molecule_e": 0.01, "binding_energy_eV": {"r²SCAN+rVV10": -0.62, "rev-vdW-DF2": -0.57, "optB88-vdW": -0.84, "spread": "0.27 eV (44%)"}, "vibrations": "estimated", "desorption": {"log10_rate_constant_per_second": {"r²SCAN+rVV10": ["at once", "at once", "at once"], "rev-vdW-DF2": ["at once", "at once", "at once"], "optB88-vdW": [10.4, 12.1, "at once"]}}}, "fastest_reaction_by_r²SCAN+rVV10_at_250_C": {"equation": "HfCp(NMe₂)₃ → C₁₁H₂₂HfN₃* + H*, by C–H scission", "doubts": ["Some of these results are doubtful; see the notes after them."], "sort": "scission of one of its C–H bonds", "lengths_at_its_top_Å": {"C–H, parting": 1.87}, "barrier_eV": {"r²SCAN+rVV10": 1.52, "rev-vdW-DF2": 1.82, "optB88-vdW": 1.68, "spread": "0.30 eV (20%)"}, "top_eV": {"r²SCAN+rVV10": 0.9, "rev-vdW-DF2": 1.25, "optB88-vdW": 0.84, "spread": "0.41 eV (46%)"}, "reaction_energy_eV": {"r²SCAN+rVV10": 0.32, "rev-vdW-DF2": 0.62, "optB88-vdW": 0.23, "spread": "0.39 eV (122%)"}, "vibrations": "estimated", "log10_prefactor_per_second_at_250_C": 11.4, "notes_on_the_results": {"doubts": ["By r²SCAN+rVV10 at 250 °C its H could return within a second, so its rate holds only if that H is carried off.", "Its saddle wasn't followed down to the reactants and the products.", "Its product has a HfC₁₁H₂₂N₃ with no bond to the face or the layer. Whether that would stay wasn't calculated.", "The search moved inhibitors by up to 3.0 Å across the face, and the energies include that. No barrier to those moves was calculated, so the layer may block more than this shows."]}}, "log10_rate_of_the_fastest_reaction_per_site_per_second": {"r²SCAN+rVV10": [-13.9, -12.0, -10.7], "rev-vdW-DF2": [-18.1, -15.4, -13.5], "optB88-vdW": [-13.2, -11.5, -10.2], "spread": [4.9, 3.9, 3.3]}, "other_reactions": [{"equation": "[C₅H₉O₂]* + HfCp(NMe₂)₃ → NMe₂* + [C₅H₉O₂]Hf(C₅H₅)(NMe₂)₂*, where the inhibitor's group is in square brackets", "doubts": ["Its way in between the inhibitors wasn't followed all the way from the gas, and may have a higher point.", "Some of these results are doubtful; see the notes after them."], "r²SCAN+rVV10": {"top_eV": 1.74, "reaction_energy_eV": -0.08}, "notes_on_the_results": {"doubts": ["Its saddle wasn't followed down to the reactants and the products.", "The search drew one of the face's own Cu atoms 2.0 Å up, and the energies include that. No barrier to that was calculated."]}}]}, "SiO₂": {"note": "These take the layer as given, though r²SCAN+rVV10 doesn't show it to stay at 250 or 350 °C.", "cell": "1.45 nm², with 157 atoms in the slab and its layer, 1×1 k-points and a cutoff of 540 eV", "not_searched": ["The clean face's reaction O–H* + HfCp(NMe₂)₃ → O–Hf(NMe₂)₃* + CpH wasn't searched here."], "whole_molecule": {"held_by": "no bond or hydrogen bond, going by distances", "shortest_distances_Å": {"its H to the face's O": 2.51}, "height_of_its_Hf_above_the_undisturbed_layer's_highest_heavy_atom_Å": 0.6, "bader_charge_of_the_bound_molecule_e": 0.02, "binding_energy_eV": {"r²SCAN+rVV10": -0.89, "rev-vdW-DF2": -0.83, "optB88-vdW": -1.27, "HSE06-D3(BJ)": -0.95, "ωB97M-V": -1.07, "spread": "0.44 eV (49%)"}, "vibrations": "estimated", "desorption": {"log10_prefactor_per_second_at_250_C": 19.1, "log10_rate_constant_per_second": {"r²SCAN+rVV10": [9.8, 11.6, 12.8], "rev-vdW-DF2": [10.5, 12.2, "at once"], "optB88-vdW": [5.2, 7.9, 9.7], "HSE06-D3(BJ)": [9.2, 11.1, 12.4], "ωB97M-V": [7.7, 9.9, 11.4], "spread": [5.3, 4.3, null]}}}, "fastest_reaction_by_r²SCAN+rVV10_at_250_C": {"equation": "O–H* + HfCp(NMe₂)₃ → O–Hf(C₅H₅)(NMe₂)₂* + HNMe₂", "sort": "exchange of its NMe₂ with the face's O–H", "lengths_at_its_top_Å": {"O–H, parting": 1.95, "H–N, forming": 1.03, "Hf–O, forming": 3.08}, "barrier_eV": {"r²SCAN+rVV10": 1.34, "rev-vdW-DF2": 1.52, "optB88-vdW": 1.32, "HSE06-D3(BJ)": 1.52, "ωB97M-V": 1.31, "spread": "0.21 eV (16%)"}, "top_eV": {"r²SCAN+rVV10": 0.45, "rev-vdW-DF2": 0.69, "optB88-vdW": 0.05, "HSE06-D3(BJ)": 0.57, "ωB97M-V": 0.24, "spread": "0.64 eV (142%)"}, "reaction_energy_with_the_by_product_in_the_gas_eV": {"r²SCAN+rVV10": -0.05, "rev-vdW-DF2": 0.2, "optB88-vdW": -0.32, "HSE06-D3(BJ)": 0.0, "ωB97M-V": -0.22, "spread": "0.52 eV"}, "desorption_barrier_of_the_by_product_eV": "The products lie under 0.1 eV higher apart than where the path ended, which may be a strained state.", "vibrations": "calculated and estimated", "log10_prefactor_per_second_at_250_C": 9.1}, "log10_rate_of_the_fastest_reaction_per_site_per_second": {"r²SCAN+rVV10": [-13.7, -12.3, -11.3], "rev-vdW-DF2": [-16.6, -14.6, -13.2], "optB88-vdW": [-8.9, -8.4, -8.0], "HSE06-D3(BJ)": [-15.2, -13.5, -12.3], "ωB97M-V": [-11.2, -10.2, -9.5], "spread": [7.7, 6.2, 5.2]}, "other_reactions": [{"equation": "[C₅H₉O₂]* + HfCp(NMe₂)₃ → NMe₂* + [C₅H₉O₂]Hf(C₅H₅)(NMe₂)₂, where the inhibitor's group is in square brackets", "r²SCAN+rVV10": {"reaction_energy_with_the_by_product_in_the_gas_eV": -0.89}}]}}, "precursor_on_a_layer_with_one_molecule_missing": {"Cu(111)": {"cell": "1.48 nm², with 172 atoms in the slab and its layer, 2×2 k-points and a cutoff of 540 eV", "doubts": ["Some of these results are doubtful; see the notes after them."], "not_searched": ["The clean face's reaction HfCp(NMe₂)₃ → Hf(NMe₂)₃* + C₅H₅* wasn't searched here.", "The products of scission of its Hf–NMe₂ bond didn't keep their bonds as DFT relaxed them."], "whole_molecule": {"held_by": "no bond or hydrogen bond, going by distances", "shortest_distances_Å": {"its C to the face's Cu": 2.66}, "height_of_its_Hf_above_the_undisturbed_layer's_highest_heavy_atom_Å": 0.2, "bader_charge_of_the_bound_molecule_e": 0.08, "binding_energy_eV": {"r²SCAN+rVV10": -1.33, "rev-vdW-DF2": -0.93, "optB88-vdW": -1.39, "spread": "0.46 eV (35%)"}, "vibrations": "estimated", "desorption": {"log10_prefactor_per_second_at_250_C": 19.1, "log10_rate_constant_per_second": {"r²SCAN+rVV10": [4.7, 7.4, 9.3], "rev-vdW-DF2": [9.4, 11.3, 12.5], "optB88-vdW": [3.9, 6.8, 8.8], "spread": [5.5, 4.5, 3.7]}}}, "fastest_reaction_by_r²SCAN+rVV10_at_250_C": {"equation": "HfCp(NMe₂)₃ → C₁₁H₂₂HfN₃* + H*, by C–H scission", "doubts": ["Some of these results are doubtful; see the notes after them."], "sort": "scission of one of its C–H bonds", "lengths_at_its_top_Å": {"C–H, parting": 1.71}, "barrier_eV": {"r²SCAN+rVV10": 1.46, "rev-vdW-DF2": 1.66, "optB88-vdW": 1.76, "spread": "0.30 eV (21%)"}, "top_eV": {"r²SCAN+rVV10": 0.14, "rev-vdW-DF2": 0.73, "optB88-vdW": 0.37, "spread": "0.59 eV (421%)"}, "reaction_energy_eV": {"r²SCAN+rVV10": -0.85, "rev-vdW-DF2": 0.01, "optB88-vdW": -0.33, "spread": "0.86 eV (101%)"}, "vibrations": "estimated", "log10_prefactor_per_second_at_250_C": 11.7, "notes_on_the_results": {"doubts": ["By r²SCAN+rVV10 at 250 °C its H could return within a second, so its rate holds only if that H is carried off.", "Its saddle wasn't followed down to the reactants and the products.", "The search moved inhibitors by up to 2.6 Å across the face, and the energies include that. No barrier to those moves was calculated, so the layer may block more than this shows."]}}, "log10_rate_of_the_fastest_reaction_per_site_per_second": {"r²SCAN+rVV10": [-4.7, -4.4, -4.3], "rev-vdW-DF2": [-11.7, -10.2, -9.1], "optB88-vdW": [-7.7, -6.6, -6.1], "spread": [7.0, 5.8, 4.8]}, "other_reactions": [{"equation": "[C₅H₉O₂]* + HfCp(NMe₂)₃ → NMe₂* + [C₅H₉O₂]Hf(C₅H₅)(NMe₂)₂*, where the inhibitor's group is in square brackets", "doubts": ["Some of these results are doubtful; see the notes after them."], "r²SCAN+rVV10": {"reaction_energy_eV": -1.24}, "notes_on_the_results": {"doubts": ["Its product is a neutral HfC₁₄H₂₆N₂O₂ with no bond to the face or the layer, which could desorb. That wasn't calculated, so its rate isn't that of anything's staying, and leaves out any escape before that product falls back."]}}], "notes_on_the_results": {"doubts": ["The search moved inhibitors by up to 2.3 Å across the face, and the energies include that. No barrier to those moves was calculated, so the layer may block more than this shows."]}}, "SiO₂": {"note": "These take the layer as given, though r²SCAN+rVV10 doesn't show it to stay at 250 or 350 °C.", "cell": "1.45 nm², with 143 atoms in the slab and its layer, 1×1 k-points and a cutoff of 540 eV", "not_searched": ["The clean face's reaction O–H* + HfCp(NMe₂)₃ → O–Hf(NMe₂)₃* + CpH wasn't searched here."], "whole_molecule": {"held_by": "no bond or hydrogen bond, going by distances", "shortest_distances_Å": {"its H to an inhibitor's H": 2.21}, "height_of_its_Hf_above_the_undisturbed_layer's_highest_heavy_atom_Å": -0.1, "bader_charge_of_the_bound_molecule_e": 0.02, "binding_energy_eV": {"r²SCAN+rVV10": -1.01, "rev-vdW-DF2": -0.92, "optB88-vdW": -1.39, "HSE06-D3(BJ)": -1.07, "ωB97M-V": -1.15, "spread": "0.47 eV (47%)"}, "vibrations": "estimated", "desorption": {"log10_prefactor_per_second_at_250_C": 19.1, "log10_rate_constant_per_second": {"r²SCAN+rVV10": [8.4, 10.5, 11.8], "rev-vdW-DF2": [9.5, 11.4, 12.6], "optB88-vdW": [3.9, 6.8, 8.8], "HSE06-D3(BJ)": [7.7, 9.9, 11.4], "ωB97M-V": [6.8, 9.1, 10.7], "spread": [5.6, 4.6, 3.8]}}}, "log10_rate_of_the_fastest_reaction_per_site_per_second": {"r²SCAN+rVV10": [-3.6, -3.9, -4.0], "rev-vdW-DF2": [-5.5, -5.4, -5.3], "optB88-vdW": [0.5, -0.1, -0.9], "HSE06-D3(BJ)": [-4.0, -4.2, -4.2], "ωB97M-V": [-0.8, -1.6, -2.1], "spread": [6.0, 5.3, 4.4]}}}, "comparison": {"about": "These are calculated steps on ideal slabs, and no forecast of whether or where a film grows, even where the methods agree. A rule that we built on such steps called 22 of 50 published cases of selective deposition rightly (44%), where always saying “no selectivity” gets 25. What follows comes from the same states as the rates above. The precursor's uptake is how often an empty site gains it for at least a second. Where the bound molecule stays that long, every collision is assumed to count, less any that a calculated saddle before that state turns back. Otherwise it's the collisions times the chance of its likeliest reaction that leaves its central atom there. It has a range where a product can fall back or carry that atom off, or where the whole molecule, if it ignored its neighbours, would fill most sites but leaves within a second, as the further step that uses that state up takes a second or no time. Where r²SCAN+rVV10 has a by-product leave within that second, its calculated exit is the further step, and gives no range. By our own criterion the inhibitor stays where a lone molecule takes the layer's form within 100 s at 100 Pa, and then can't return to the gas within a second. A form that loses an H to a metal, or an acidic one to a bare metallic nitride's N or a metal's adsorbed O (whose hop to the metal is assumed), stays instead unless it's over 0.2 eV uphill in free energy, with that H adsorbed or gone as H₂ at 0.1 Pa, and always where we lack the H's energy. The layer is then taken to be complete, unless heat removes one of its molecules, or takes one over the top of a scission on a metal (other than a β hydrogen's), within a second, which may only thin it, and the precursor then has no rate. Nor has it where a form that wouldn't last crosses such a top, or loses one of two fragments other than H, sooner than it returns to the gas. Otherwise, where no form stays the surface is taken to be clean, though a few molecules may still break there, and where only another form does, whose layer wasn't calculated, the precursor has no rate. A layer is full by our own cut-off on what a further molecule gains, and a missing molecule's site is as it was before the inhibitor came. Further bonds, cross-links and reactions of a molecule's leftover ligands are left out, and only a few sorts of loss were searched. A form that has given off a by-product is assumed not to return, though on a hydroxylated oxide it might, by taking a neighbouring OH's proton.", "the_inhibitor's_fate": {"Cu(111)": {"note": "These leave out a possible way of decomposing, which wasn't searched.", "r²SCAN+rVV10": ["stays", "stays", "stays"], "rev-vdW-DF2": ["stays", "stays", "stays but may not fill its layer"], "optB88-vdW": ["stays", "stays", "stays"]}, "SiO₂": {"r²SCAN+rVV10": ["stays", "is thinned by heat", "is thinned by heat"], "rev-vdW-DF2": ["is thinned by heat", "is thinned by heat", "is thinned by heat"], "optB88-vdW": ["reacts too slowly to stay", "is thinned by heat", "is thinned by heat"], "HSE06-D3(BJ)": ["reacts too slowly to stay", "is thinned by heat", "is thinned by heat"], "ωB97M-V": ["stays", "is thinned by heat", "is thinned by heat"]}}, "log10_of_the_precursor's_uptake_on_Cu(111)_over_that_on_SiO₂": {"without the inhibitor": {"r²SCAN+rVV10": [0.0, -0.1, -0.8], "rev-vdW-DF2": [-1.6, -2.5, -3.1], "optB88-vdW": [-0.1, -0.8, -1.6], "spread": [1.6, 2.4, 2.3]}}, "at_250_C": {"the inhibitor": "By r²SCAN+rVV10, on Cu(111) the inhibitor stays, and on SiO₂ it is thinned by heat. On Cu(111) the layer's form lasts only if the H that it loses is carried off. On Cu(111) H₂O removes a better-held molecule of the layer in very roughly 10^-1 s (C₅H₉O₂* + H₂O → tBuCOOH + OH*, +0.6 eV). What that leaves can differ from the calculated gap. On Cu(111) the layer may decompose far sooner than calculated, by a scission that wasn't searched. On SiO₂ heat removes a better-held molecule of the layer in about 10^-1 s (C₅H₉O₂* + H* → tBuCOOH, +1.8 eV), but that uses up the acidic H, and so only thins it. What that leaves can differ from the calculated gap. On SiO₂ H₂O removes a better-held molecule of the layer in very roughly 10^1 s (C₅H₉O₂* + H₂O → tBuCOOH + OH*, +0.3 eV). What that leaves can differ from the calculated gap.", "without the inhibitor": "By r²SCAN+rVV10, on Cu(111) the precursor is taken up by reacting (HfCp(NMe₂)₃ → C₁₁H₂₂HfN₃* + H*, by C–H scission), at about 10^4 s⁻¹. On Cu(111) that holds only if the H that it loses doesn't return, which is unlikely unless it reacts further, as the step is uphill in free energy even with that H gone as H₂. On SiO₂ the precursor is taken up by reacting (O–H* + HfCp(NMe₂)₃ → O–Hf(C₅H₅)(NMe₂)₂* + HNMe₂), at about 10^4 s⁻¹. Its calculated uptake is within tenfold on the two by r²SCAN+rVV10 and optB88-vdW, but at least tenfold faster on SiO₂ by rev-vdW-DF2. It's over 1 s⁻¹ on both by all 3 methods."}}, "run_times": {"about": "Measured hours of all the calculations that this pair draws on, most of which other records share. A card is a GPU.", "programs": ["dft", "dft", "PET-MAD-S 1.6.0", "dft-python", "simple-dftd3 1.7"], "r²SCAN+rVV10": {"core_hours": 2654.34, "card_hours": 0.39}, "rev-vdW-DF2": {"core_hours": 288.68}, "optB88-vdW": {"core_hours": 311.68}, "HSE06-D3(BJ)": {"core_hours": 41.8, "card_hours": 0.17}, "ωB97M-V": {"core_hours": 215.05, "card_hours": 0.33}, "searches, and other runs": {"core_hours": 1254.07, "card_hours": 0.37}}}